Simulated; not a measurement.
{"material": "anatase TiO₂ with 1 Lu for Ti and 1 Ta for Ti in 16 formula units, in the lowest arrangement found, stress-free", "wanted": "its permittivity, soft modes and gap, as a capacitor's dielectric", "series": ["anatase TiO₂ with 1 M for Ti and 1 Ta for Ti in 16 formula units, in the lowest arrangement found, stress-free: M changes", "anatase TiO₂ with n times 1 Lu for Ti and 1 Ta for Ti, in the lowest arrangement found, stress-free: the share changes", "anatase TiO₂ with 1 Lu for Ti in 16 formula units, made neutral, in the lowest arrangement found, stress-free: what makes it neutral changes", "anatase TiO₂ with 1 Lu for Ti and 1 M for Ti in 16 formula units, in the lowest arrangement found, stress-free: M changes"], "method": "Plane-wave PAW DFT in VASP 6.6.1 (a patched build, r10), at 0 K and without spin, in a neutral periodic cell, Ti₁₄LuTaO₃₂. It has a cutoff of 600 eV, mostly the GW potentials, a correction for Pulay stress, and 4 k-points, moved a quarter of a step off Γ. The 4f shell of Lu is held in the core. The learned potential PET-MAD relaxed all 5 distinct arrangements of the added and missing atoms. It then searched for distortions from 184 shaken starts, and PBEsol relaxed its lowest 6 minima and went on from the lowest. The arrangements had two searches, of which the second and longer favoured symmetric ones, and replaced the first only if PBEsol put it 3 meV per formula unit lower. As the cell repeats, its added Lu and Ta atoms form endless rows of sites under 4 Å apart. Each functional relaxed the atoms and the lattice itself, and went on downhill wherever a vibration at Γ was unstable, alone or with a strain, whose stiffness was taken from the learned potential. So only distortions with this cell's period were tried. Force constants are by central differences: along all 141 directions in PBEsol, and along the soft and polar ones (21 in r²SCAN+rVV10 and 28 in the LDA) in the others, with PBEsol's between the rest. Optical permittivities and Born charges are by perturbation theory, which VASP doesn't have for meta-GGAs. So each permittivity that is labelled r²SCAN+rVV10 has that functional's structure and forces, but PBEsol's optical part and Born charges on that structure. For fields of 1 MV/cm, the atoms are relaxed at fixed strain under the field's forces on their zero-field Born charges, with the symmetry that the field leaves. Gaps are on a finer mesh through Γ. A hybrid's is for the r²SCAN+rVV10 structure, as PBEsol's gap there plus the hybrid's change from it on a coarse mesh. The dielectric-dependent hybrid is PBE0 with its share of exact exchange set to 1 over PBEsol's mean optical permittivity there.", "definitions": "Permittivities are relative and at fixed strain, for one domain with classical ions at 0 K, and have no part from moving walls, hopping defects or carriers. a, b and c are the conventional axes of the ideal anatase structure, as this cell deforms them. Where it shears them, values along a, b and c are along the three perpendicular directions that lie nearest to them. A mean is a third of the trace. A numerical range is for every force constant being 0.1 eV/Å² stiffer or softer, and a permittivity is given as over a value where a direction that carries a dipole is too flat to resolve. The permittivity between two fields is the change in electric displacement over the change in field, each applied to the relaxed cell. An axis's soft mode is the lowest transverse vibration that gives at least a tenth of the ions' permittivity along it, or else the one that gives most. Where several give about a tenth, a slight change in the forces can change which that is. A negative frequency is an imaginary one. A polar distortion is one that allows a polarisation which the ions on their ideal sites wouldn't, and may be only a dopant's off-centring. Shifts are from the nearest ideal sites, less the anions' mean shift. Their polarisation has no part from the electrons, and includes that of the atoms that move around a dopant or vacancy, which isn't ferroelectricity. Space groups hold within 0.012 Å, and coordinations are Hoppe's effective ones. A cell's framework is the bonds of the cations on Ti's sites, up to 1.3 times each one's mean length. The cell counts as its phase while it keeps most of the ideal framework's bonds, gains few others, and keeps roughly its shape, so it may be tilted, distorted, or rebuilt around a dopant.", "known_errors": ["Against measurements, where the first method is judged by marks that were set beforehand. In these checks alone, a cell with any polar distortion counts as having a 1/ε of 0, since none of the measured crystals is ferroelectric.", "1/ε of rutile, anatase, SnO₂ and GeO₂ at room temperature, in r²SCAN+rVV10, PBEsol and the LDA: 7 values are off by a mean 27%, 31% and 21%, or with signs −23%, −31% and −19% (mark 20%). That misses.", "1/ε of rutile, titanates and BaZrO₃ under 50 K, in r²SCAN+rVV10, PBEsol and the LDA: 6 values are off by a mean 32%, 49% and 31%, or with signs −27%, −49% and −2.7% (mark 20%). That misses.", "1/ε between undoped oxides or their axes, in r²SCAN+rVV10, PBEsol and the LDA: 20 changes are off by 23%, 24% and 26% of their mean size (mark 50%); the sign is right in 20, 20 and 20 of 20 (mark 80%). That passes. Scored again afterwards, with each polar cell's own permittivity: 20 changes are off by 24%, 26% and 26% of their mean size; the sign is right in 20, 19 and 20 of 20.", "1/ε with doping or alloying, in rutile, perovskites and MgO, where Al in rutile has only a sign, in r²SCAN+rVV10, PBEsol and the LDA: 7 changes are off by 132%, 122% and 136% of their mean size (mark 50%); the sign is right in 8, 5 and 7 of 10 (mark 80%). That misses. Scored again afterwards, with each polar cell's own permittivity: 7 changes are off by 62%, 72% and 63% of their mean size; the sign is right in 8, 6 and 7 of 10.", "SrTiO₃'s permittivity between ±1 MV/cm at room temperature, from a fit that is probably extrapolated, and which of two directions in rutile a field lowers more, in r²SCAN+rVV10, PBEsol and the LDA: 1 value is off by 39%, 54% and 17%, or with signs 39%, 54% and 17% (mark 30%); the sign is right in 1, 1 and 1 of 1 (mark 100%). That misses.", "Undoped oxides' soft modes at room temperature, in r²SCAN+rVV10, PBEsol and the LDA: 11 values are off by a mean 17%, 27% and 15%, or with signs −14%, −27% and −9% (mark 15%). That misses.", "Undoped oxides' lattice constants at room temperature, in r²SCAN+rVV10, PBEsol and the LDA: 12 values are off by a mean 0.2%, 0.3% and 1.2%, or with signs −0.2%, −0.3% and −1.2% (mark 0.5%). That passes.", "Undoped oxides' optical permittivity, which for the first method is PBEsol's on its structure, in r²SCAN+rVV10, PBEsol and the LDA: 7 values are off by a mean 15%, 16% and 15%, or with signs 15%, 16% and 15% (mark 10%). That misses.", "Undoped oxides' gaps, mostly optical ones, in HSE06, the dielectric-dependent hybrid, r²SCAN+rVV10, PBEsol and the LDA: 18 values are off by a mean 8%, 6%, 29%, 42% and 40%, or with signs −2.6%, 3.0%, −29%, −42% and −40% (mark 10%); 11 changes are off by 38%, 20%, 38%, 48% and 43% of their mean size (mark 50%); the sign is right in 10, 11, 10, 9 and 10 of 11 (mark 80%). That passes.", "A ferroelectric cell's permittivity is that of one frozen domain. So a dopant or strain that makes it more polar can lower it here, and yet raise it at room temperature, by bringing the Curie point nearer. No such permittivity has a check against measurements.", "A finer k-mesh moved a soft mode's force constant by up to 0.1 eV/Å² in rutile, anatase and SrTiO₃, which is about 3% of a permittivity of 100, and 30% of one of 1,000. Equivalent axes can differ by as much. Four cases were repeated whole on finer meshes, which moved their gaps by under 1%.", "In the first 63 repeats in Quantum ESPRESSO, with other potentials, PBEsol's 1/ε differed by a median 3%. Soft crystals differed more: KTaO₃'s permittivity was about 330 here and 2,500 there, and BaO's 109 and 75.", "A doped cell is one arrangement, and not an average over them. So the arrangement, and the cell's shape, can decide the sign of a change, and of a trend with the share.", "The learned potential slightly favours polar forms. Of the first 135 cells that were searched again from another seed, two ended lower, by 1 and 4 meV per formula unit. "], "doubts": ["Some of these results are doubtful; see the notes after them."], "mean_static_permittivity": {"r²SCAN+rVV10": 55.9, "PBEsol": 66.8}, "optical_permittivity_along_a_b_c": {"PBEsol on the r²SCAN+rVV10 structure": [6.49, 6.5, 5.91], "PBEsol": [6.47, 6.48, 5.9]}, "along a (the most polarisable axis in PBEsol)": {"static_permittivity's_numerical_range": {"r²SCAN+rVV10": [74.9, 83.3], "PBEsol": [97.4, 130]}, "permittivity_between_fields_of_±1_MV_per_cm": {"r²SCAN+rVV10": 69.7, "PBEsol": 78.1}, "polarisation_gained_in_each_field_uC_per_cm2": {"r²SCAN+rVV10": [6.08, 6.08], "PBEsol": [6.83, 6.83]}, "energy_stored_in_each_field_J_per_cm3": {"r²SCAN+rVV10": [2.89, 2.89], "PBEsol": [3.09, 3.09]}}, "soft_mode_along_a_b_c_per_cm": {"r²SCAN+rVV10": [79, 237, 310], "PBEsol": [39, 109, 298]}, "its_share_of_the_ions'_permittivity": {"r²SCAN+rVV10": [0.2, 0.47, 0.13], "PBEsol": [0.24, 0.12, 0.2]}, "the_cell's_lowest_and_highest_optical_vibration_per_cm": {"PBEsol": [39, 890]}, "gap_eV": {"r²SCAN+rVV10": 2.55, "PBEsol": 2.15, "HSE06": 3.69, "dielectric-dependent hybrid": 3.58}, "dielectric-dependent_hybrid's_share_of_exact_exchange": 0.159, "space_group": {"r²SCAN+rVV10": "Pm, with a polar distortion", "PBEsol": "Pm, with a polar distortion", "LDA": "Pm, barely polar"}, "a_b_c_A": {"r²SCAN+rVV10": [3.807, 3.797, 9.671], "PBEsol": [3.802, 3.792, 9.695]}, "angles_deg": {"r²SCAN+rVV10": [89.9, 90.0, 90.0], "PBEsol": [89.9, 90.0, 90.0]}, "volume_per_formula_unit_A3": {"r²SCAN+rVV10": 34.94, "PBEsol": 34.95}, "mean_polar_shift_of_Ti_along_a_b_c_A": {"r²SCAN+rVV10": [0.0, 0.006, -0.002], "PBEsol": [0.0, 0.008, -0.001]}, "polarisation_of_the_ions'_shifts_by_formal_charges_uC_per_cm2": {"r²SCAN+rVV10": 1.2, "PBEsol": 1.5}, "what_explains_them_in_r²SCAN+rVV10": {"by_element": {"Ti": {"mean_bond_A": 1.949, "shortest_bond_A": 1.856, "coordination": 5.9, "largest_shift_A": 0.14, "mean_PBEsol_born_charge_along_a_b_c_e": [6.49, 6.43, 5.55]}, "Lu": {"mean_bond_A": 2.107, "shortest_bond_A": 2.065, "coordination": 5.8, "largest_shift_A": 0.01, "mean_PBEsol_born_charge_along_a_b_c_e": [4.2, 4.31, 4.2]}, "Ta": {"mean_bond_A": 1.961, "shortest_bond_A": 1.898, "coordination": 5.8, "largest_shift_A": 0.06, "mean_PBEsol_born_charge_along_a_b_c_e": [5.89, 7.15, 6.85]}, "O": {"largest_shift_A": 0.22, "mean_PBEsol_born_charge_along_a_b_c_e": [-3.16, -3.17, -2.77]}}, "framework's_bonds": {"ideal": 96, "lost": 0, "new": 0}, "valence_edge": {"over_the_mean_potential_at_the_oxygen_cores_eV": 122.3, "elements'_shares": {"O": 0.96}}, "conduction_edge": {"over_the_mean_potential_at_the_oxygen_cores_eV": 124.84, "elements'_shares": {"Ti": 0.97}}}, "changes": {"from": "anatase TiO₂, stress-free", "1000 over the mean static permittivity": {"r²SCAN+rVV10": -3.1, "PBEsol": -4.3, "methods_agree_on_the_sign": "yes"}, "the permittivity between fields of ±1 MV/cm along the most polarisable axis": {"r²SCAN+rVV10": 12.4, "PBEsol": 15.5, "methods_agree_on_the_sign": "yes"}, "the gap, in eV": {"r²SCAN+rVV10": 0.0, "PBEsol": 0.01, "HSE06": 0.0, "dielectric-dependent hybrid": 0.08, "methods_agree_on_the_sign": "too close to tell"}}, "r²SCAN+rVV10_structure": {"cell_A": [[7.613, 0.0, 0.0], [0.0, 7.593, 0.007], [0.0, 0.008, 9.671]], "fractional_positions": {"Ti": "0.0016 0.9995 0.9987; 0.2500 0.2575 0.4929; 0.0012 0.2445 0.2503; 0.2500 0.0006 0.7442; 0.0036 0.4995 0.0145; 0.2500 0.7592 0.4937; 0.0013 0.7518 0.2505; 0.4984 0.9995 0.9987; 0.7500 0.2467 0.4927; 0.4988 0.2445 0.2503; 0.7500 0.9998 0.7521; 0.4964 0.4995 0.0145; 0.7500 0.7539 0.4928; 0.4987 0.7518 0.2505", "Lu": "0.2500 0.5004 0.7498", "Ta": "0.7500 0.4997 0.7557", "O": "0.9990 0.9990 0.2074; 0.2500 0.2360 0.6923; 0.9979 0.2490 0.4539; 0.2500 0.0002 0.9537; 0.2500 0.0006 0.5271; 0.9986 0.2469 0.0456; 0.2500 0.2473 0.2864; 0.9989 0.0000 0.7934; 0.9958 0.4992 0.2136; 0.2500 0.7649 0.6932; 0.9981 0.7515 0.4542; 0.2500 0.4995 0.9802; 0.2500 0.5000 0.5232; 0.9991 0.7520 0.0456; 0.2500 0.7523 0.2867; 0.9897 0.4993 0.8096; 0.5010 0.9990 0.2074; 0.7500 0.2486 0.7059; 0.5021 0.2490 0.4539; 0.7500 0.9994 0.9552; 0.7500 0.0000 0.5429; 0.5014 0.2469 0.0456; 0.7500 0.2448 0.2922; 0.5011 0.0000 0.7934; 0.5042 0.4992 0.2136; 0.7500 0.7509 0.7060; 0.5019 0.7515 0.4542; 0.7500 0.4999 0.9698; 0.7500 0.5001 0.5442; 0.5009 0.7520 0.0456; 0.7500 0.7532 0.2925; 0.5103 0.4993 0.8096"}}, "notes_on_the_results": {"doubts": ["In r²SCAN+rVV10 and PBEsol the cell is polar, so its permittivity may be a frozen ferroelectric's, and far from that at room temperature."]}, "run_times": ["a search with the learned potential PET-MAD (48 atoms): 220 s on 16 vCPUs (Intel Xeon).", "a search with the learned potential PET-MAD (48 atoms): 369 s on 32 vCPUs (AMD EPYC).", "PBEsol relaxation in VASP, 7 runs (48 atoms): 249 to 364 s each on 32 vCPUs (AMD EPYC, Intel Xeon).", "PBEsol forces on displaced atoms in VASP, 7 runs (48 atoms): 1,723 to 2,613 s each on 32 vCPUs (AMD EPYC, Intel Xeon).", "r²SCAN+rVV10 relaxation in VASP, 2 runs (48 atoms): 943 to 1,518 s each on 32 vCPUs (AMD EPYC, Intel Xeon).", "PBEsol permittivity and Born charges by perturbation theory in VASP, 2 runs (48 atoms): 2,631 to 5,023 s each on 32 vCPUs (AMD EPYC, Intel Xeon).", "r²SCAN+rVV10 forces on displaced atoms in VASP, 4 runs (48 atoms): 933 to 2,132 s each on 32 vCPUs (AMD EPYC).", "r²SCAN+rVV10 relaxation under constant forces in VASP, 2 runs (48 atoms): 1,000 to 1,795 s each on 32 vCPUs (AMD EPYC, Intel Xeon).", "r²SCAN+rVV10 levels on a fine mesh in VASP (48 atoms): 1,489 s on 32 vCPUs (AMD EPYC).", "PBEsol relaxation under constant forces in VASP (48 atoms): 428 s on 32 vCPUs (AMD EPYC).", "PBEsol levels on a fine mesh in VASP, 2 runs (48 atoms): 882 to 1,334 s each on 32 vCPUs (AMD EPYC, Intel Xeon).", "LDA relaxation in VASP (48 atoms): 923 s on 32 vCPUs (AMD EPYC).", "LDA forces on displaced atoms in VASP, 2 runs (48 atoms): 873 to 2,118 s each on 32 vCPUs (AMD EPYC).", "LDA permittivity and Born charges by perturbation theory in VASP (48 atoms): 1,306 s on 32 vCPUs (AMD EPYC).", "LDA relaxation under constant forces in VASP (48 atoms): 645 s on 32 vCPUs (Intel Xeon).", "LDA levels on a fine mesh in VASP (48 atoms): 854 s on 32 vCPUs (Intel Xeon).", "HSE06 single point in VASP (48 atoms): 4,446 s on 32 vCPUs (AMD EPYC).", "dielectric-dependent hybrid single point in VASP (48 atoms): 1,979 s on 32 vCPUs (AMD EPYC)."]}